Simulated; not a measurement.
{"formula": "Y3Au3Ga8", "space_group": "C2/m", "property": "optical response and colour of a metal", "method": {"name": "r²SCAN", "program": "dft", "known_error": "In our tests on 21 metals, its reflectance near 633 nm missed the measured one by 4 percentage points in the median, but by 19 to 28 in copper, TiN and AuAl₂, and in an earlier test by 38 in VN."}, "notes": ["The spectrum is that of independent particles, without local fields or spin–orbit coupling. The free electrons' damping isn't calculated, but taken as 0.1 eV. The transitions between bands are smeared by 0.1 eV, and their lifetimes, which would smooth peaks and dips, are left out.", "A reflectance is a flat surface's at normal incidence, and the colour is that of its mirror reflection in daylight. They and ε are means over polarisations. The film is free-standing and has that mean ε, and the sunlight is AM1.5G. The sphere is far smaller than the wavelength, and a value for a range is a mean over photon energy.", "r²SCAN puts the filled d bands of Au too high, so any transitions from them begin too low, in a true metal by some tenths of an eV.", "The lowest plasmon is taken as the first energy at which ε₁ rises through zero with an ε₂ under 2, or under 5 if that zero is sharp. The strongest peak of energy loss can lie far higher. Over 8 eV ε₁ often grazes zero, so the plasmon can be many eV wide, and another zero could have counted. Its energy hasn't been tested against measurement."], "values": {"unscreened_plasma_energy_of_free_electrons_eV": 3.64, "least_unscreened_plasma_energy_over_polarisations_eV": 2.81, "polarisation_of_plasmon_and_onset": "in the direction in which the crystal conducts best", "lowest_plasmon_eV": 13.9, "interband_onset_eV": null, "reflectance_percent": {"450 nm": 58, "550 nm": 60, "633 nm": 59, "650 nm": 60}, "permittivity_at_633_nm": {"ε1": -2.8, "ε2": 25}, "interband_ε2": {"0.5 eV": 96, "0.75 eV": 58, "1 eV": 38, "1.25 eV": 32, "1.5 eV": 34, "2 eV": 24, "3 eV": 17, "5 eV": 7.0}, "plasmonic_quality_−ε1/ε2_at_633_nm": 0.11, "colour_CIELAB": {"L*": 81, "a*": -1, "b*": 1, "C*": 2}, "sunlight_absorbed_by_an_opaque_piece_percent": 37, "daylight_through_a_10_nm_film_percent": 18, "width_of_hyperbolic_range_eV": 0.0, "absorption_of_a_small_sphere_in_water_um2_per_um3": {"400 to 700 nm": 12, "700 to 1350 nm": 4.2}, "mean_interband_ε2_from_800_to_2500_nm": 47}, "structure": {"cell": {"a": 15.774, "b": 4.311, "c": 9.812, "beta": 127.21}, "sites": [["Y", "2a", 0, 0, 0], ["Y", "4i", 0.3072, 0, 0.317], ["Au", "2c", 0, 0, 0.5], ["Au", "4i", 0.3491, 0, 0.711], ["Ga", "4i", 0.145, 0, 0.4276], ["Ga", "4i", 0.1487, 0, 0.8745], ["Ga", "4i", 0.3394, 0, 0.9596], ["Ga", "4i", 0.4905, 0, 0.2956]], "relaxed_in": "r²SCAN", "starting_structure": "a calculated one from the Alexandria database"}, "ground_state": {"method": "r²SCAN", "program": "dft", "energy_above_hull_meV_per_atom": 33, "magnetic_order": "none"}, "notes_on_the_results": {"notes": ["The free electrons' plasma energy is 3.64 eV (4.4 along b, 3.5 at 7° from c and 2.8 nearly perpendicular to the bc plane). The plasmon is given for light polarised in the direction in which the crystal conducts best. With the transitions between bands, the lowest plasmon lies at 13.90 eV, where that polarisation's ε₁ rises through zero and ε₂, with the free electrons' part, is 0.58.", "For light polarised in the direction in which the crystal conducts best, the ε₂ of the transitions between bands is already over 1 at 0.3 eV, the lowest energy that is looked at, so no onset is given. A clear window, in which it stays under 1 just above the plasmon, is looked for only where the plasmon lies under 5 eV.", "At 633 nm, by axis, ε is −8.2 + 25i along b, −4.1 + 25i at 60° from a and 4.1 + 24i at 23° from c. Depending on the polarisation, the reflectance runs from 54 to 64%, a contrast of 10 points.", "The absorption of a small sphere of it in water has no strong, clear peak between 0.5 and 5 eV, but rises to 77 μm² per μm³ by 5 eV. The sphere's plasmon needs ε₁ near −3.5 and a small ε₂.", "From 0.84 eV to 2.34 eV, ε₁ is negative for one polarisation and positive for another, and that is the widest of several such stretches. But to count as hyperbolic it has to be larger in size than ε₂ in both, and no such range is 0.05 eV wide. Within that stretch it comes nearest at 1.30 eV, where ε is −12 + 30i along b and 13 + 34i at 5° from a."]}, "run_times": {"this_property": ["r²SCAN single point with independent-particle optics (14 atoms, 240 k-points, 120-point k-mesh for the optics, 190 bands, k·p interpolation between the k-points): 81 s on 16 vCPUs (AMD EPYC)."]}}